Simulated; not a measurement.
{"formula": "Ba2N2F", "space_group": "C2/c", "property": "relaxed structure and formation energy", "method": {"name": "r²SCAN", "program": "dft", "known_error": "On compounds other than oxides and halides in our tests, it missed measured formation enthalpies by 0.06 eV per atom and volumes by 1.6% on average. Its competing phases and elements may have used one too. Put on one zero, their energies agreed within 0.13 meV per atom in nine of ten, but about one magnetic run in fifty ended in another state."}, "notes": ["A learned potential took the relaxation's first steps, and DFT finished it. No distortion of lower symmetry was looked for, except any that an order of spins or orbitals brings, so the crystal may be unstable against one.", "The hull is built from a list of measured and predicted phases of these elements, in the same method. Most of those were relaxed by a learned potential and then loosely by DFT, which in a few left the potential's cell as it was.", "The states at the Fermi level are averaged over about 0.1 eV.", "The formation energy is relative to bcc Ba, N₂ molecules and F₂ molecules.", "Our list of phases has no other structure of this formula, so none was compared."], "values": {"formation_energy_eV_per_atom": -1.705, "energy_above_hull_meV_per_atom": 15, "cohesive_energy_eV_per_atom": 4.61, "band_gap_eV": 0.0, "states_at_fermi_level_per_eV_per_atom": 0.36, "unenhanced_sommerfeld_coefficient_mJ_per_K2_per_mol_of_atoms": 0.85, "density_g_per_cm3": 5.39, "volume_Å3_per_atom": 19.84, "magnetic_order": "none", "dimensions_of_bonding": 3, "is_polar": false, "nearest_neighbours_Å": {"N–N": 1.28, "Ba–N": 2.51, "Ba–F": 2.85}, "neighbours": {"Ba": "5 N at 2.51 to 3.01 Å and 3 F (1 at 2.85, 1 at 2.90 and 1 at 3.09 Å)", "N": "1 N at 1.28 Å and 5 Ba at 2.51 to 3.01 Å", "F": "6 Ba (2 at 2.85, 2 at 2.90 and 2 at 3.09 Å)"}, "shortest_distances_of_other_pairs_Å": {"Ba–Ba": 3.91}, "lowest_mixture_of_other_formulas": [{"formula": "BaN2", "space_group": "C2/c", "share_of_atoms": 0.45, "formation_energy_eV_per_atom": -0.68, "structure_is_from": "the Materials Project"}, {"formula": "Ba2NF", "space_group": "R-3m", "share_of_atoms": 0.4, "formation_energy_eV_per_atom": -1.965, "structure_is_from": "the Materials Project"}, {"formula": "BaF2", "space_group": "Fm-3m", "share_of_atoms": 0.15, "formation_energy_eV_per_atom": -4.183, "structure_is_from": "the Materials Project"}], "energy_above_that_mixture_meV_per_atom": 15}, "structure": {"cell": {"a": 13.893, "b": 4.199, "c": 7.015, "beta": 104.2}, "sites": [["Ba", "8f", 0.1284, 0.2062, 0.1427], ["N", "8f", 0.2222, 0.3559, 0.5251], ["F", "4e", 0, 0.7467, 0.25]], "relaxed_in": "r²SCAN", "before_relaxation": {"source": "a calculated one from the Alexandria database", "space_group": "C2/c", "cell": {"a": 14.473, "b": 4.385, "c": 7.076, "beta": 105.66}, "sites": [["Ba", "8f", 0.1344, 0.1935, 0.1245], ["N", "8f", 0.224, 0.3602, 0.5186], ["F", "4e", 0, 0.8358, 0.25]]}}, "notes_on_the_results": {"notes": ["Through its 5 N and 3 F, Ba shares faces with 4 Ba, edges with 10 Ba, and corners with 3 Ba.", "No lower state came from starting with parallel or opposed spins. The relaxation ended with a net 0.29 μB in its cell of 10 atoms, which counts as only a trace, so the final run had no spin."]}, "run_times": {"relaxation_and_ground_state": ["The learned potential PET-MAD, first guess at the structure, which DFT may not use (10 atoms): 16 s on 4 vCPUs (Intel Xeon).", "r²SCAN single point, 3 runs (10 atoms): from 7 s (192 k-points, light settings) to 17 s (48 k-points, spin-polarised) on 4 vCPUs (AMD EPYC), summing to 35 s.", "r²SCAN single point, 8 runs: from 8 s (10 atoms, 160 k-points, spin-polarised, light settings) to 27 s (20 atoms, 96 k-points, spin-polarised, light settings) on 16 vCPUs (AMD EPYC), summing to 1.8 min.", "r²SCAN relaxation, 2 runs (10 atoms): 18 s (432 k-points, 6 steps) and 27 s (200 k-points, spin-polarised, 8 steps) on 16 vCPUs (AMD EPYC).", "r²SCAN single point with band energies (10 atoms, 240 k-points, bands at 282 k-points): 17 s on 16 vCPUs (AMD EPYC).", "Together these used 48 vCPU-minutes."]}}